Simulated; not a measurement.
{"formula": "C10H12CdCl2CuN4O7", "space_group": "P-1", "property": "band gap", "method": {"name": "HSE06, without phonons or spin–orbit coupling", "program": "dft", "known_error": "In our tests on nine magnetic oxides of copper, HSE06's gap was always wider than the measured one, by 1.4 eV on average."}, "notes": ["Excitations within a partly filled d shell can absorb light far below this gap.", "Coordinates of k are in the reciprocal axes of the conventional cell.", "The remaining notes are on the crystal's structure and ground state.", "r²SCAN binds monovalent Cu in oxides too weakly against divalent Cu and the metal, by about 0.1 eV for each Cu atom in our test against measurement. So it makes Cu₂O unstable against CuO and Cu, though the real one is stable.", "r²SCAN+rVV10 can choose the wrong magnetic order, or give one to a crystal that really has none."], "caution": "The crystal's structure or ground state is in some doubt; see the notes after the results.", "values": {"band_gap_eV": 3.57, "gap_type": "direct", "valence_top_at": "zone-boundary point k = (0, 0.5, 0.5)", "conduction_bottom_at": "zone-boundary point k = (0, 0.5, 0.5)", "least_direct_gap_eV": 3.57, "sizes_of_the_largest_moments_within_atomic_spheres_μB": {"Cu": 0.74}}, "structure": {"cell": {"a": 7.021, "b": 10.935, "c": 11.217, "alpha": 68.97, "beta": 89.21, "gamma": 86.3}, "sites": [["Cu", "2i", 0.0997, 0.1855, 0.0438], ["Cd", "2i", 0.4258, 0.343, 0.4675], ["C", "2i", 0.0089, 0.6812, 0.2276], ["C", "2i", 0.1107, 0.5819, 0.3243], ["C", "2i", 0.143, 0.5985, 0.0811], ["C", "2i", 0.1546, 0.6201, 0.9411], ["C", "2i", 0.1787, 0.0252, 0.3176], ["C", "2i", 0.2409, 0.4991, 0.178], ["C", "2i", 0.2677, 0.9152, 0.4109], ["C", "2i", 0.2774, 0.9624, 0.0258], ["C", "2i", 0.2809, 0.942, 0.165], ["C", "2i", 0.3733, 0.8356, 0.2576], ["O", "2i", 0.0493, 0.7167, 0.8685], ["O", "2i", 0.1984, 0.0713, 0.9532], ["O", "2i", 0.2618, 0.5474, 0.9027], ["O", "2i", 0.3591, 0.2907, 0.0299], ["O", "2i", 0.3468, 0.875, 0.9886], ["O", "2i", 0.3801, 0.9381, 0.7294], ["O", "2i", 0.4271, 0.7184, 0.6845], ["N", "2i", 0.0281, 0.6883, 0.1078], ["N", "2i", 0.1856, 0.0366, 0.1961], ["N", "2i", 0.2249, 0.4926, 0.2994], ["N", "2i", 0.3651, 0.822, 0.3809], ["H", "2i", 0.0842, 0.2457, 0.7526], ["H", "2i", 0.1016, 0.5771, 0.4224], ["H", "2i", 0.1039, 0.103, 0.3416], ["H", "2i", 0.26, 0.9031, 0.5109], ["H", "2i", 0.2985, 1.0134, 0.6771], ["H", "2i", 0.3336, 0.4247, 0.1597], ["H", "2i", 0.3438, 0.3835, 0.9753], ["H", "2i", 0.3475, 0.9217, 0.8186], ["H", "2i", 0.3488, 0.6552, 0.7459], ["H", "2i", 0.4117, 0.8012, 0.7021], ["H", "2i", 0.4677, 0.2495, 0.001], ["H", "2i", 0.4557, 0.7605, 0.2334], ["Cl", "2i", 0.157, 0.1865, 0.5376], ["Cl", "2i", 0.3405, 0.4606, 0.627]], "relaxed_in": "r²SCAN+rVV10", "starting_structure": "a measured one from the Crystallography Open Database"}, "ground_state": {"method": "r²SCAN+rVV10", "program": "dft", "energy_above_hull_meV_per_atom": 187, "band_gap_eV": 1.88, "magnetic_order": "ferromagnetic", "kind_of_order_is_decided_in_this_method": false}, "notes_on_the_results": {"notes": ["Both edges belong to the majority spin.", "The remaining notes are on the crystal's structure and ground state.", "The magnetic order is undecided, since the lowest states are too close to rank with confidence."]}, "run_times": {"this_property": ["HSE06 single point with band energies (74 atoms, 12 k-points, bands at 6 k-points, spin-polarised): 78 s on 32 vCPUs (AMD EPYC)."]}}